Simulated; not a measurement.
{"formula": "Nb2Se", "space_group": "C2/m", "property": "surface energy and work function", "of": {"face": "(2 0 -1)", "termination": "Se, with Nb at 0.61 Å and Nb at 1.53 Å beneath it as cut"}, "method": {"name": "r²SCAN on a slab", "program": "dft", "known_error": "In our r²SCAN tests, work functions were 0.2 eV too low on average and up to 0.7 (37 faces of 16 crystals), and five elements' mean surface energies within 21% of measurement; compounds' are untested."}, "notes": ["The surface stress is rough: in our test on one face of a metal, it went from 0.8 to 1.9 N/m with the mesh and the thickness.", "The cut isn't flat, but goes round some atoms.", "The cut breaks 20.3 Nb–Nb (2.96 to 3.56 Å) and 10.2 Nb–Se (2.64 to 2.83 Å) bonds per nm², for the two new faces together.", "The slab is bare and stoichiometric. A learned potential (PET-OMat) chose its cut and starting positions, from which r²SCAN relaxed it. A reconstruction may have been missed, and no other thickness was tried."], "structure": {"cell": {"a": 14.044, "b": 3.434, "c": 9.349, "beta": 92.41}, "sites": [["Nb", "4i", 0.0849, 0, 0.3979], ["Nb", "4i", 0.2173, 0, 0.1222], ["Nb", "4i", 0.2564, 0, 0.623], ["Nb", "4i", 0.414, 0, 0.3545], ["Se", "4i", 0.14, 0, 0.8596], ["Se", "4i", 0.4235, 0, 0.8146]], "relaxed_in": "r²SCAN", "starting_structure": "a measured one from the Crystallography Open Database", "slab": {"atoms": 24, "thickness_A": 11.5, "surface_cell": {"a": 3.43, "b": 11.58, "gamma": 81.5}}}, "values": {"surface_energy_J_per_m2": 1.3, "work_function_eV": 3.93, "tensile_surface_stress_averaged_over_directions_N_per_m": 0.3, "outer_atoms_move_out_from_slab_middle_A": {"Se": 0.04}}, "ground_state": {"method": "r²SCAN", "program": "dft", "energy_above_hull_meV_per_atom": 0, "magnetic_order": "none"}, "run_times": {"this_property": ["The learned potential PET-OMat, first guess at the structure, which DFT may not use (12 atoms): 11 s on 4 vCPUs (Intel Xeon).", "The learned potential PET-OMat, screening and relaxations of candidate slabs, 3 runs (at most 112 atoms): from 38 s (1 face) to 2.7 min (15 faces) on 16 vCPUs (AMD EPYC), summing to 4.0 min.", "r²SCAN relaxation in a fixed cell, 3 runs (24 atoms, cell with vacuum): from 1.7 min (44 k-points, 5 steps) to 2.1 min (55 k-points, 8 steps) on 16 vCPUs (AMD EPYC), summing to 5.7 min.", "r²SCAN single point, 6 runs: from 24 s (24 atoms, 96 k-points, cell with vacuum) to 57 s (24 atoms, 128 k-points, cell with vacuum) on 16 vCPUs (AMD EPYC), summing to 3.5 min.", "Together these used 3.6 vCPU-hours.", "These runs were for 3 cuts of its faces together."]}}